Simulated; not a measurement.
{"formula": "SrFe2As2", "space_group": "I4/mmm", "property": "the optical frequencies, with the atoms that move in each", "method": {"name": "lattice dynamics at Γ, starting from the crystal as relaxed in LAK", "program": "VASP 6.6.1", "run_in": "LAK", "as_run": ["VASP calculated the vibrations at Γ from displacements in LAK, for the relaxed crystal, in its magnetic order and averaged over that order's domains."], "in_general": "The harmonic frequencies at the zone centre of the primitive cell are calculated in the ground state's own method and magnetic order, for a metal or an insulator. They leave out the longitudinal shift, anharmonicity and the rest of the zone, so they can't show that a crystal is stable. Against 15 or more crystals' measurements, r²SCAN's and HSE06's highest frequency was typically 2 or 3% off, more if soft. Our DFT code gives the force constants, or VASP the forces on displaced atoms, from which our own scripts take them. The scripts impose the crystal's symmetry and the acoustic sum rule, and find the modes."}, "notes": ["VASP calculated the vibrations at Γ from displacements in LAK, for the relaxed crystal, in its magnetic order and averaged over that order's domains."], "values": {"lowest_optical_vibration_at_Γ_in_cm⁻¹": 89, "highest_vibration_at_Γ_without_the_longitudinal_shift_in_cm⁻¹": 245}, "structure": {"cell": {"a": 4.028, "c": 13.02}, "sites": [["Sr", "2a", 0, 0, 0], ["Fe", "4d", 0, 0.5, 0.25], ["As", "4e", 0, 0, 0.3623]], "relaxed_in": "LAK", "starting_structure": "a measured one from the Crystallography Open Database"}, "notes_on_the_results": {"notes": ["Optical vibrations at Γ in cm⁻¹, each with the element that has the largest share of its kinetic energy: 89 (×2, 74% Sr), 90 (74% Sr), 115 (×2, 70% As), 191 (100% As), 192 (100% Fe), 221 (×2, 53% Fe), 244 (61% Fe), 245 (×2, 70% Fe).", "Each element's frequency in cm⁻¹, if one of its atoms moved in every primitive cell, all in step, with the other atoms held, as a root mean square over sites and directions: Sr 79, Fe 191 and As 164. The root mean square of all the frequencies at Γ, with the three acoustic ones as zero, is 163 cm⁻¹."]}, "run_times": {"this_calculation": ["VASP, LAK forces in one displaced cell for Γ phonons, 12 runs (10 atoms, 420 k-points, spin-polarised): 19 min to 2.1 h each on 16 vCPUs, summing to 9.9 h."]}}